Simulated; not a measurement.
{"formula": "Co2Rh4Ir3", "space_group": "C2/m", "property": "altermagnetism and spin splitting", "method": {"name": "r²SCAN", "program": "dft", "known_error": "Its classing of a given order agreed with a second analysis for all 137 antiferromagnets in our tests, so it is as sure as the calculated order and structure."}, "notes": ["The values leave out spin–orbit coupling.", "The remaining notes are on the crystal's structure and ground state.", "r²SCAN puts the magnetic metals Cr, Fe and Co too low in energy beside many of their compounds, so one that has been made can seem unstable, most of all where that element is among its competing phases.", "r²SCAN can give a metal moments that are too large, or that the real one lacks, and can choose the wrong order."], "values": {"is_altermagnet": false, "largest_spin_moment_within_a_sphere_μB": 2.1}, "structure": {"cell": {"a": 11.4, "b": 3.778, "c": 5.915, "beta": 109.03}, "sites": [["Co", "4i", 0.3374, 0, 0.9975], ["Rh", "4i", 0.2234, 0, 0.3228], ["Rh", "4i", 0.446, 0, 0.6662], ["Ir", "2a", 0, 0, 0], ["Ir", "4i", 0.1145, 0, 0.6775]], "relaxed_in": "r²SCAN", "starting_structure": "a calculated one from the Alexandria database"}, "ground_state": {"method": "r²SCAN", "program": "dft", "energy_above_hull_meV_per_atom": 50, "magnetic_order": "antiferromagnetic"}, "notes_on_the_results": {"notes": ["In the calculated order, spins are parallel out to 2.75 Å, and opposed in all of the Co–Co pairs at 3.70 Å and in none at 3.78 Å. The real crystal's pattern can be another.", "It isn't an altermagnet, since a translation takes one spin's atoms to the other's, which makes the two spins' bands the same at every k-point. None of the orders that were searched is one."]}}